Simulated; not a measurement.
{"material": "LaPd₃ on AlP(001)", "family": "metallic compounds on III–V and II–VI semiconductors", "design": {"semiconductor": "AlP", "face": "(001)", "contact": "LaPd3"}, "name": "LaPd₃ on AlP(001)", "semiconductor": "AlP", "semiconductor_face": "(001)", "contact": "LaPd3", "contact_structure": "relaxed from COD 1523422", "contact_space_group": "Pm-3m", "spin": "none, so any magnetic order is left out", "terminating_element": null, "segregated_element": null, "method": "Periodic cells of alternating semiconductor and contact, each with two interfaces and its own orientation of the contact, which takes the strain. The learned potential PET-MAD chose each cell's endings and arrangement. Our DFT code then relaxed all but the semiconductor's middle in r²SCAN (PAW, 480 eV). A barrier joins r²SCAN's Fermi level to the bulk's HSE06 band edges through the electrostatic potential in that middle, with spin–orbit coupling in the valence edge. It and the interface energy are means of the cell's two interfaces. The interface energy is against the bulk semiconductor and the strained contact, whose strain energy is the learned potential's, at the chemical potentials given, which are in the middle of any range that is left free, and against the pure element for any added atoms. That with no reservoir has each cell at the potentials that favour it least, of those that the two crystals allow. A relaxation has settled once its forces are under 0.12 eV/Å and the next step promises under 0.03 eV, or once they are under 0.35 eV/Å and two steps have gained under 0.03 eV.", "check_against_measurements": {"summary": "This method failed its comparison with measurements on such contacts. Against 47 published barriers of cleanly laid contacts on III–V crystals, nearly all pure metals and two on an antimony-covered face, it was 0.30 eV off (root mean square), and 0.19 eV too low on average. The difference between two contacts on one crystal was 0.22 eV off, which is worse than the 0.17 eV of predicting none, though the difference between two semiconductors under one metal did beat that. These compounds, the ordered alloys and interface energies are unchecked. So these values are this method's, and aren't known to be a real contact's.", "properties": {}}, "notes": ["with one cell, the barrier is that of the arrangement found, and another search could give a different one", "every interface is clean and at 0 K; the search lets the outer 3 to 4 Å of each crystal mix, which for a reactive metal can take up most or all of the contact, as that may be only 11 Å thick", "the search is short and can miss the lowest arrangement, and the barriers have no image lowering or band bending", "the k-mesh is shifted to leave out the zone's centre, so states at a band's very edge aren't sampled; a negative barrier means that the Fermi level lies in the band, and its size is rough", "VASP supplied the band edges' small steps from the k-mesh to the true extrema, and the spin–orbit shift"], "caution": "Some of these results are doubtful; see the notes after them.", "electron_barrier_eV": 0.7, "hole_barrier_eV": 1.56, "hse06_band_gap_eV": 2.26, "interface_energy_J_per_m2": 0.34, "interface_energy_with_no_reservoir_J_per_m2": 0.66, "values_are": "means over the cells", "cells_without_a_result": 0, "barrier_standard_error_eV": 0.24, "barrier_standard_error_is": "from the difference between a cell's two interfaces", "chemical_potentials_against_the_elements_eV": {"Al": -0.75, "P": -0.75, "La": -1.66, "Pd": -0.55}, "cells": [{"contact_face": "(100)", "contact_strains_percent": [3.0, 3.0], "area_angstrom2": 74.9, "formula": "Al40La12P44Pd36", "electron_barrier_eV": 0.7, "hole_barrier_eV": 1.56, "interface_energy_J_per_m2": 0.34, "rough_electron_barriers_at_the_semiconductors_upper_and_lower_faces_from_the_field_in_its_middle_eV": [0.93, 0.46], "depth_of_the_deepest_atom_whose_bonding_differs_from_the_bulks_angstrom": 4.0, "k_mesh": [4, 4, 1], "largest_force_eV_per_angstrom": 0.076, "relaxation_settled": true, "thickest_mixed_layer_angstrom": 1.4, "contact_atoms": 48, "contact_atoms_over_3.6_angstrom_from_the_semiconductors": 24, "structure_from_the_learned_potential": {"lattice_angstrom": [[3.869, 7.738, 0.0], [-7.738, 3.869, 0.0], [-4.772, -0.107, 34.891]], "species": ["Pd", "Pd", "Pd", "Pd", "La", "La", "La", "La", "P", "P", "P", "P", "P", "Pd", "Pd", "Pd", "Al", "Al", "Al", "Al", "Al", "P", "P", "P", "P", "P", "Al", "Al", "Al", "Al", "Al", "P", "P", "P", "P", "P", "Al", "Al", "Al", "Al", "Al", "P", "P", "P", "P", "P", "Al", "Al", "Al", "Al", "Al", "P", "P", "P", "P", "P", "Al", "Al", "Al", "Al", "Al", "P", "P", "P", "P", "P", "Al", "Al", "Al", "Al", "Al", "P", "P", "P", "P", "P", "Al", "Al", "Al", "Al", "Al", "P", "P", "P", "P", "P", "Al", "Al", "Al", "Al", "Al", "Pd", "Pd", "Pd", "Pd", "Pd", "P", "P", "P", "P", "La", "La", "La", "La", "Pd", "Pd", "Pd", "Pd", "Pd", "Pd", "Pd", "Pd", "Pd", "Pd", "Pd", "Pd", "Pd", "Pd", "Pd", "Pd", "La", "La", "La", "La", "Pd", "Pd", "Pd", "Pd", "Pd", "Pd", "Pd", "Pd"], "cartesian_positions_angstrom": [[-0.332, 6.143, -12.923], [-6.157, 4.213, -12.983], [-2.307, 2.296, -12.75], [-4.195, 8.091, -12.676], [-3.284, 5.03, -12.543], [0.776, 3.306, -12.487], [-1.419, 8.944, -12.48], [2.562, 7.288, -12.262], [-3.532, 2.566, -10.591], [-0.003, 5.837, -10.589], [0.051, 1.53, -10.304], [-4.016, 6.849, -10.317], [-3.858, 9.09, -10.286], [-5.629, 3.847, -10.349], [-1.451, 3.847, -10.317], [0.083, 8.123, -9.67], [-2.005, 5.992, -9.09], [1.861, 5.724, -8.991], [-5.838, 5.968, -8.933], [-1.885, 9.568, -8.912], [-1.809, 1.853, -8.813], [-1.926, 3.935, -7.598], [-5.742, 3.892, -7.625], [1.935, 7.631, -7.522], [-1.915, 7.714, -7.458], [1.846, 3.915, -7.468], [0.023, 7.724, -6.117], [-3.842, 3.867, -6.19], [-3.908, 7.744, -6.144], [0.056, -0.006, -6.185], [-0.073, 3.889, -6.132], [0.0, 9.673, -4.788], [-3.869, 5.804, -4.788], [-3.869, 9.673, -4.788], [0.0, 1.935, -4.788], [0.0, 5.804, -4.788], [1.935, 5.804, -3.42], [-1.935, 1.935, -3.42], [-1.935, 5.804, -3.42], [-1.935, 9.673, -3.42], [-5.804, 5.804, -3.42], [1.935, 7.738, -2.052], [-1.935, 3.869, -2.052], [-1.935, 7.738, -2.052], [-5.804, 3.869, -2.052], [1.935, 3.869, -2.052], [-3.869, 7.738, -0.684], [0.0, 0.0, -0.684], [0.0, 3.869, -0.684], [0.0, 7.738, -0.684], [-3.869, 3.869, -0.684], [-3.869, 9.673, 0.684], [0.0, 1.935, 0.684], [0.0, 5.804, 0.684], [-3.869, 1.935, 0.684], [-3.869, 5.804, 0.684], [-1.935, 5.804, 2.052], [-1.935, 9.673, 2.052], [-5.804, 5.804, 2.052], [1.935, 5.804, 2.052], [-1.935, 1.935, 2.052], [-1.935, 7.738, 3.42], [-5.804, 3.869, 3.42], [1.935, 3.869, 3.42], [1.935, 7.738, 3.42], [-1.935, 3.869, 3.42], [0.0, 3.869, 4.788], [0.0, 7.738, 4.788], [-3.869, 3.869, 4.788], [-3.869, 7.738, 4.788], [0.0, 0.0, 4.788], [-0.002, 5.805, 6.185], [-3.884, 1.921, 6.172], [-3.882, 5.809, 6.151], [-3.861, 9.668, 6.147], [0.012, 1.946, 6.17], [-1.966, 5.791, 7.523], [-1.934, 1.945, 7.516], [1.965, 5.825, 7.522], [-1.96, 9.64, 7.541], [-5.789, 5.842, 7.545], [-5.766, 3.866, 8.858], [-2.012, 3.851, 8.916], [2.069, 7.758, 8.892], [-2.044, 7.697, 8.959], [-5.722, 7.792, 8.957], [0.016, 7.743, 10.082], [-0.012, 3.986, 10.146], [-3.969, 3.837, 10.405], [-3.89, 7.719, 10.547], [-7.415, 4.173, 10.497], [-1.334, 9.446, 11.535], [-2.495, 2.04, 11.245], [2.182, 6.965, 11.306], [1.07, 2.321, 11.795], [-0.386, 5.812, 11.84], [-4.303, 5.74, 11.888], [-3.625, 9.647, 12.044], [-0.968, 3.552, 12.344], [0.382, 8.001, 12.556], [-3.994, 3.187, 13.899], [1.681, 5.037, 13.956], [-0.41, 1.0, 13.944], [-2.28, 7.072, 14.004], [-5.123, 6.02, 14.222], [-3.112, 9.883, 14.373], [-1.203, 4.19, 14.543], [0.681, 7.984, 14.816], [0.786, 3.048, 16.137], [-3.226, 5.14, 16.183], [2.709, 6.873, 16.235], [-1.321, 9.052, 16.27], [-2.161, 2.278, 16.25], [-6.036, 4.12, 16.112], [-0.29, 5.996, 16.312], [-4.168, 7.925, 16.164], [-1.229, 4.1, 18.228], [-5.088, 6.036, 18.302], [0.712, 7.994, 18.23], [-3.187, 9.902, 18.252], [-0.248, 1.172, 18.176], [-4.134, 3.178, 18.237], [1.638, 5.008, 18.246], [-2.192, 7.038, 18.256], [0.638, 3.087, 20.264], [-3.064, 5.116, 20.298], [2.608, 6.932, 20.214], [-1.297, 9.01, 20.304], [-2.149, 2.229, 20.249], [-6.075, 4.056, 20.249], [-0.331, 5.998, 20.3], [-4.102, 8.013, 20.298]]}, "structure_relaxed_in_r2scan": {"lattice_angstrom": [[3.869, 7.738, 0.0], [-7.738, 3.869, 0.0], [-4.762, -0.12, 34.872]], "species": ["Pd", "Pd", "Pd", "Pd", "La", "La", "La", "La", "P", "P", "P", "P", "P", "Pd", "Pd", "Pd", "Al", "Al", "Al", "Al", "Al", "P", "P", "P", "P", "P", "Al", "Al", "Al", "Al", "Al", "P", "P", "P", "P", "P", "Al", "Al", "Al", "Al", "Al", "P", "P", "P", "P", "P", "Al", "Al", "Al", "Al", "Al", "P", "P", "P", "P", "P", "Al", "Al", "Al", "Al", "Al", "P", "P", "P", "P", "P", "Al", "Al", "Al", "Al", "Al", "P", "P", "P", "P", "P", "Al", "Al", "Al", "Al", "Al", "P", "P", "P", "P", "P", "Al", "Al", "Al", "Al", "Al", "Pd", "Pd", "Pd", "Pd", "Pd", "P", "P", "P", "P", "La", "La", "La", "La", "Pd", "Pd", "Pd", "Pd", "Pd", "Pd", "Pd", "Pd", "Pd", "Pd", "Pd", "Pd", "Pd", "Pd", "Pd", "Pd", "La", "La", "La", "La", "Pd", "Pd", "Pd", "Pd", "Pd", "Pd", "Pd", "Pd"], "cartesian_positions_angstrom": [[-0.307, 6.168, -12.854], [-6.154, 4.229, -12.943], [-2.319, 2.31, -12.762], [-4.212, 8.104, -12.599], [-3.241, 5.069, -12.576], [0.762, 3.3, -12.504], [-1.422, 8.991, -12.513], [2.538, 7.306, -12.31], [-3.465, 2.628, -10.652], [-0.0, 5.882, -10.54], [0.074, 1.478, -10.316], [-4.018, 6.838, -10.318], [-3.867, 9.065, -10.285], [-5.539, 3.882, -10.338], [-1.412, 3.889, -10.321], [0.06, 8.218, -9.732], [-2.01, 5.967, -9.069], [1.862, 5.735, -8.977], [-5.84, 5.954, -8.92], [-1.913, 9.594, -8.915], [-1.814, 1.854, -8.848], [-1.927, 3.917, -7.582], [-5.746, 3.892, -7.601], [1.932, 7.644, -7.525], [-1.926, 7.723, -7.473], [1.854, 3.911, -7.476], [0.017, 7.725, -6.128], [-3.842, 3.863, -6.183], [-3.905, 7.744, -6.146], [0.044, -0.004, -6.186], [-0.068, 3.884, -6.134], [0.0, 9.673, -4.788], [-3.869, 5.804, -4.788], [-3.869, 9.673, -4.788], [0.0, 1.935, -4.788], [0.0, 5.804, -4.788], [1.935, 5.804, -3.42], [-1.935, 1.935, -3.42], [-1.935, 5.804, -3.42], [-1.935, 9.673, -3.42], [-5.804, 5.804, -3.42], [1.935, 7.738, -2.052], [-1.935, 3.869, -2.052], [-1.935, 7.738, -2.052], [-5.804, 3.869, -2.052], [1.935, 3.869, -2.052], [-3.869, 7.738, -0.684], [0.0, 0.0, -0.684], [0.0, 3.869, -0.684], [0.0, 7.738, -0.684], [-3.869, 3.869, -0.684], [-3.869, 9.673, 0.684], [0.0, 1.935, 0.684], [0.0, 5.804, 0.684], [-3.869, 1.935, 0.684], [-3.869, 5.804, 0.684], [-1.935, 5.804, 2.052], [-1.935, 9.673, 2.052], [-5.804, 5.804, 2.052], [1.935, 5.804, 2.052], [-1.935, 1.935, 2.052], [-1.935, 7.738, 3.42], [-5.804, 3.869, 3.42], [1.935, 3.869, 3.42], [1.935, 7.738, 3.42], [-1.935, 3.869, 3.42], [0.0, 3.869, 4.788], [0.0, 7.738, 4.788], [-3.869, 3.869, 4.788], [-3.869, 7.738, 4.788], [0.0, 0.0, 4.788], [0.005, 5.806, 6.171], [-3.888, 1.921, 6.164], [-3.886, 5.812, 6.137], [-3.861, 9.67, 6.142], [-0.0, 1.943, 6.167], [-1.964, 5.8, 7.507], [-1.948, 1.947, 7.531], [1.965, 5.828, 7.528], [-1.959, 9.644, 7.549], [-5.794, 5.834, 7.54], [-5.747, 3.872, 8.861], [-2.035, 3.876, 8.881], [2.021, 7.757, 8.897], [-2.036, 7.698, 8.94], [-5.749, 7.779, 8.937], [-0.031, 7.756, 10.177], [-0.049, 4.046, 10.116], [-3.956, 3.806, 10.43], [-3.899, 7.708, 10.499], [-7.465, 4.169, 10.42], [-1.353, 9.366, 11.793], [-2.545, 2.019, 11.355], [2.156, 7.032, 11.332], [1.071, 2.328, 11.75], [-0.38, 5.794, 11.922], [-4.308, 5.734, 11.882], [-3.671, 9.661, 11.93], [-0.964, 3.523, 12.291], [0.417, 7.942, 12.705], [-3.952, 3.232, 13.924], [1.72, 5.059, 13.949], [-0.383, 0.997, 13.95], [-2.278, 7.057, 14.033], [-5.143, 6.033, 14.185], [-3.06, 9.882, 14.227], [-1.153, 4.182, 14.456], [0.706, 8.003, 14.974], [0.788, 3.058, 16.139], [-3.2, 5.139, 16.186], [2.839, 6.83, 16.196], [-1.388, 9.098, 16.251], [-2.11, 2.369, 16.242], [-6.028, 4.126, 16.101], [-0.308, 5.931, 16.295], [-4.142, 7.925, 16.168], [-1.211, 4.109, 18.266], [-5.079, 6.039, 18.294], [0.722, 7.989, 18.15], [-3.17, 9.906, 18.299], [-0.233, 1.19, 18.148], [-4.126, 3.166, 18.224], [1.66, 5.031, 18.207], [-2.175, 7.034, 18.24], [0.673, 3.112, 20.262], [-3.07, 5.117, 20.3], [2.61, 6.972, 20.176], [-1.275, 8.993, 20.3], [-2.137, 2.23, 20.23], [-6.044, 4.088, 20.25], [-0.325, 5.992, 20.285], [-4.114, 7.993, 20.271]]}}], "notes_on_the_results": {"notes": ["in cell 1 the two interfaces together are rich in the semiconductor's anions, as the search could choose among a face's endings and add atoms; a real contact with fewer to draw on could have another barrier", "the search could add or remove atoms at the chemical potentials given, as if from a reservoir, and the interface energy includes what that gained; had the two crystals been their only source, with pure elements left over, the same cells would give 0.66 J/m², or less if those elements reacted in turn"]}, "run_times": ["structure search with the learned potential PET-MAD, 2 runs (132 to 136 atoms): 466 to 826 s each on 16 vCPUs (AMD EPYC, Intel Xeon).", "r²SCAN relaxation in our DFT code (132 atoms): 113 s on 16 vCPUs (AMD EPYC).", "r²SCAN single point in our DFT code (132 atoms): 492 s on 16 vCPUs (AMD EPYC)."]}